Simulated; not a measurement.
{"formula": "SeO2", "space_group": "P2_12_12_1", "property": "refractive index and optical absorption", "method": {"name": "r²SCAN+rVV10 by independent particles, moved to HSE06's gap, without excitons, local fields, phonons or spin–orbit coupling", "program": "dft", "known_error": "In our tests on 54 crystals with direct gaps over 1.2 eV, it missed the refractive index measured below the gap by 3% on average, while Abbe numbers were about a quarter too high, and absorption near the edge was often only half the measured."}, "notes": ["Local fields would lower the index and the absorption most for light polarised perpendicular to its chains.", "Coordinates of k are in the reciprocal axes of the conventional cell.", "The remaining notes are on the crystal's structure and ground state.", "The gap in r²SCAN+rVV10 is typically 20 to 30% too narrow, by our tests."], "caution": "The crystal's structure or ground state is in some doubt; see the notes after the results.", "structure": {"cell": {"a": 4.285, "b": 4.993, "c": 8.026}, "sites": [["Se", "4a", 0.1718, 0.0676, 0.4024], ["O", "4a", 0.1959, 0.1971, 0.2174], ["O", "4a", 0.2203, 0.6386, 0.0334]], "relaxed_in": "r²SCAN+rVV10", "starting_structure": "a calculated one from the Alexandria database"}, "values": {"refractive_index_at_long_wavelengths": 2.03, "electronic_permittivity": 4.12, "refractive_index_at_589_nm": 2.09, "refractive_index_at_589_nm_by_polarisation": {"along a": 2.09, "along b": 1.94, "along c": 2.22}, "birefringence_at_long_wavelengths": 0.261, "birefringence_at_589_nm": 0.286, "abbe_number": 25, "onset_of_direct_absorption_at_1_per_μm_eV": 4.81, "onset_above_band_gap_eV": 0.01, "onset_of_direct_absorption_at_10_per_μm_eV": 4.86, "direct_absorption_at_589_nm_per_μm": 0, "efficiency_of_an_ideal_solar_cell_0.5_μm_thick_by_direct_absorption_percent": 0.0}, "measured": ["Measured on SeO2 (P42/mbc): refractive index 1.76 (at 589 nm).", "Measured on SeO2 (P42/mbc): refractive index 1.76 (at 589 nm, in the basal plane).", "Measured on SeO2 (P42/mbc): size of the birefringence 0.03 (at 589 nm)."], "ground_state": {"method": "r²SCAN+rVV10", "program": "dft", "energy_above_hull_meV_per_atom": 20, "magnetic_order": "none"}, "notes_on_the_results": {"notes": ["Every transition is moved up by 0.98 eV, which makes the least direct gap 4.81 eV, as in HSE06. That is also its band gap, to within 0.02 eV.", "The transition across r²SCAN+rVV10's least direct gap, at a point near k = (0, 0.28, 0.08), is weak: its Kane energy 2|p|²/m is 0.71 eV, as a mean over polarisations (0.22 along a, 1.2 along b and 0.68 along c). The first transition at that point whose mean Kane energy is 1 eV or more lies 0.42 eV higher. But absorption is strong just above that gap, so the transition across the least direct gap doesn't describe the edge.", "Up to 12 eV, the mean ε₂, smoothed, has 5 peaks, of which the lowest in energy and the most prominent are 4.4 at 5.2 eV, 5.2 at 6.1 eV, 5.4 at 8.1 eV and 3.6 at 10.0 eV.", "The onsets share the error of HSE06's gap. In our tests on crystals other than halides to which it gave 4 to 6 eV, HSE06 missed 14 measured band gaps by 0.4 eV on average, nearly always too narrow, and 28 edges of absorption by as much, either way.", "The remaining notes are on the crystal's structure and ground state.", "The crystal lies 20 meV per atom above another structure of this formula, a measured one (COD 9008418) in space group P4_2/mbc."]}, "run_times": {"this_property": ["HSE06 single point with band energies (12 atoms, 32 k-points, bands at 6 k-points): 25 s on 16 vCPUs (AMD EPYC).", "r²SCAN+rVV10 single point with independent-particle optics, 2 runs (12 atoms, 108 k-points): 24 s (1 k-point for the optics, 22 empty bands) and 2.6 min (37 empty bands) on 4 vCPUs (AMD EPYC).", "Together these used 19 vCPU-minutes."]}}